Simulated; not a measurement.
{"formula": "Rh3Ir4Pt2", "space_group": "C2/m", "property": "Mössbauer parameters", "of": {"nucleus": "193Ir"}, "method": {"name": "r²SCAN", "program": "dft", "known_error": "These runs use's own PAW data, which differ from the ground state's."}, "notes": ["Spin–orbit coupling is left out, which can move the gradients at and beside Ir and Pt. In our tests it moved some heavy elements' by next to nothing, and Bi's in Bi₂Se₃ by over half.", "Where the asymmetry is near 1, the signs and Vzz's axis say little.", "The line was fitted to shifts from −2.26 to +0.26 mm/s, so one outside that range may be further off."], "values": {"sites": {"Ir1": {"isomer_shift_mm_per_s": 0.18, "quadrupole_splitting_mm_per_s": -0.35, "Vzz_1e21_V_per_m2": -2.22, "asymmetry": 0.38, "Vzz_axis": "at 49° to its shortest bond (to Ir)"}, "Ir2": {"isomer_shift_mm_per_s": 0.27, "quadrupole_splitting_mm_per_s": 0.26, "Vzz_1e21_V_per_m2": 1.5, "asymmetry": 0.86, "Vzz_axis": "along b"}}, "mean_isomer_shift_mm_per_s": 0.22}, "structure": {"cell": {"a": 11.538, "b": 3.845, "c": 6.103, "beta": 108.35}, "sites": [["Rh", "2a", 0, 0, 0], ["Rh", "4i", 0.109, 0, 0.6596], ["Ir", "4i", 0.2219, 0, 0.3428], ["Ir", "4i", 0.4425, 0, 0.6595], ["Pt", "4i", 0.3351, 0, 0.0004]], "relaxed_in": "r²SCAN", "starting_structure": "a calculated one from the Alexandria database"}, "ground_state": {"method": "r²SCAN", "program": "dft", "energy_above_hull_meV_per_atom": 26, "magnetic_order": "none"}, "notes_on_the_results": {"notes": ["The parameters are for atoms at rest. Velocities are for the γ ray of 73 keV. The splitting has the sign of eQVzz, for the ground level's tabulated quadrupole moment Q of +751 mb (Stone, IAEA, INDC(NDS)-0833, 2021). A site's number counts its element's sites in the structure's order.", "By Löwdin's projections in the DFT code, Ir1's d orbitals hold 7.83 electrons, and dxy + dx²−y² − (dxz + dyz)/2 − dz² is −0.01, with z along the axis of Vzz; Ir2's d orbitals hold 7.83 electrons, and dxy + dx²−y² − (dxz + dyz)/2 − dz² is 0.00, with z along the axis of Vzz. These counts move charge from anions to cations, so they compare only between sites with like neighbours, and to about 0.03 electron. A positive imbalance makes Vzz more positive, but uneven p orbitals, which aren't counted, often outweigh it.", "The isomer shift is against Ir metal, from the density at the nucleus by a straight line that is fitted to the measured shifts of 7 sites. So few sites make the known error itself unsure, and five of them are complex ions, which we calculated in salts of our own choice."]}, "run_times": {"this_property": ["r²SCAN single point with electric field gradients (9 atoms, 3,402 k-points): 64 s on 16 vCPUs (Intel Xeon).", "r²SCAN single point with electric field gradients on a coarser k-mesh as a check (9 atoms, 1,617 k-points): 3.0 min on 4 vCPUs (Intel Xeon).", "r²SCAN single point (9 atoms, 784 k-points): 35 s on 16 vCPUs (Intel Xeon).", "Together these used 38 vCPU-minutes."]}}